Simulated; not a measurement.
{"formula": "CsNaB2Br8", "space_group": "P-3", "property": "orbital make-up of the electronic states", "method": {"name": "r²SCAN+rVV10, with Löwdin's projections of the states", "program": "our DFT code", "known_error": "In our tests on 61 crystals, our DFT code and VASP agreed within 0.05 eV on a centre and 1 point on a share nine times in ten, but another choice of orbitals often changes a share by 10 to 60% of itself, and typically moves a centre by 0.1 eV, or by 0.3 for an early metal's d and 0.7 for a metal's p."}, "notes": ["Our DFT code projects the states on free atoms' orbitals, made orthogonal by Löwdin's method, and our own script averages over energy, so counts and shares are approximate.", "A shell's centre is the mean energy of the middle 80% of its filled states, over all its element's atoms, and its marks are the means around their 10% and 90% points. Its count includes its share of the bonds, so a formally empty shell has one too.", "Energies are from the valence-band top, and states are counted down to −17 eV. A shell may have gaps between its marks, so its centre is a mean and needn't be a level. Weight in a distant band can pull a mark far out, and the centre too.", "The shares of the highest filled and the lowest empty state are means over any states that are degenerate with them. Those within 0.3 eV can differ, since a flatter band nearby can outweigh that state.", "The empty d shell of Cs isn't projected on, so the other atoms' shares take in part of that weight.", "These states are calculated without spin–orbit coupling, which would split Br 4p and Cs 5p.", "The remaining notes are on the crystal's structure and ground state.", "The gap of a halide in r²SCAN+rVV10 is typically 25 to 35% too narrow, by our tests."], "caution": "Some of these results are doubtful; see the notes after them.", "values": {"filled_shells": {"Cs 5p": {"electrons_per_atom": 6.0, "centre_eV": -6.4, "lower_mark_eV": -6.5, "upper_mark_eV": -6.1}, "B 2p": {"electrons_per_atom": 2.2, "centre_eV": null, "lower_mark_eV": null, "upper_mark_eV": -3.2}, "Br 4p": {"electrons_per_atom": 5.3, "centre_eV": -1.51, "lower_mark_eV": -4.3, "upper_mark_eV": -0.2}}, "shares_within_0.3_eV_of_the_valence_band_top_percent": {"Br 4p": 99, "the rest": 1}, "shares_within_0.3_eV_of_the_conduction_band_bottom_percent": {"Br 4p": 33, "B 2p": 4, "the rest": 63}, "shares_of_the_highest_filled_state_percent": {"Br 4p": 99, "the rest": 1}, "shares_of_the_lowest_empty_state_percent": {"Br 4p": 32, "B 2p": 4, "the rest": 63}}, "structure": {"cell": {"a": 6.465, "c": 9.554}, "sites": [["Cs", "1a", 0, 0, 0], ["Na", "1b", 0, 0, 0.5], ["B", "2d", "1/3", "2/3", 0.2449], ["Br", "2d", "1/3", "2/3", 0.0338], ["Br", "6g", 0.0249, 0.3814, 0.3134]], "relaxed_in": "r²SCAN+rVV10", "starting_structure": "a calculated one from the Alexandria database"}, "ground_state": {"method": "r²SCAN+rVV10", "program": "our DFT code", "energy_above_hull_meV_per_atom": 5, "magnetic_order": "none"}, "notes_on_the_results": {"notes": ["Part of B 2p lies far down, among the s bands, which pull its lower mark down to −13.9 eV, and can pull its centre too, which comes out at −6.19 eV, so neither is given as a value.", "The highest energy at which Cs 5p holds most of the states is −6.34 eV, with no empty range between that and the next filled states.", "The rest of the states lies in shells that aren't named, such as most elements' outer s, or in no orbital, as between the atoms. At the conduction-band bottom it is so large that the named shells are a poor description. Most metals' empty p shells aren't projected on, so their neighbours' counts and shares take in part of that weight."]}, "run_times": {"this_property": ["Our DFT code, r²SCAN+rVV10 single point with density of states (12 atoms, 75 k-points, 600-point k-mesh for the density of states): 24 s on 16 vCPUs (Intel Xeon)."]}}